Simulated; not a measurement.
{"formula": "Nd2Cu2Cd", "space_group": "P4/mbm", "property": "orbital make-up of the electronic states", "method": {"name": "r²SCAN, with Löwdin's projections of the states", "program": "our DFT code", "known_error": "In our tests on 61 crystals, our DFT code and VASP agreed within 0.05 eV on a centre and 1 point on a share nine times in ten, but another choice of orbitals often changes a share by 10 to 60% of itself, and typically moves a centre by 0.1 eV, or by 0.3 for an early metal's d and 0.7 for a metal's p."}, "notes": ["Our DFT code projects the states on free atoms' orbitals, made orthogonal by Löwdin's method, and our own script averages over energy, so counts and shares are approximate.", "A shell's centre is the mean energy of the middle 80% of its filled states, over all its element's atoms, and its marks are the means around their 10% and 90% points. Its count includes its share of the bonds, so a formally empty shell has one too.", "In our tests against measurement (in arXiv:1505.05245 and arXiv:2007.11150), r²SCAN put the d states of Zn and Cd 1.6 to 3.2 eV too high.", "Energies are from the Fermi level, and states are counted down to −12 eV, or −17 for Nd 5d and Cd 4d. A shell may have gaps between its marks, so its centre is a mean and needn't be a level. Weight in a distant band can pull a mark far out, and the centre too.", "Densities of states are of both spins, and are converged to about 5%, except beside narrow peaks and in dips. Those at the Fermi level are averaged over about 0.1 eV, so beside a steep edge they take in its tail.", "The rest of the states lies in shells that aren't named, such as most elements' outer s, or in no orbital, as between the atoms. Most metals' empty p shells aren't projected on, so their neighbours' counts and shares take in part of that weight.", "The d shell of Nd is wide enough to take in part of the neighbours' states, so its weight in the filled states and at the Fermi level can be too high.", "The remaining notes are on the crystal's structure and ground state.", "A real form can lie above another if it is made at high pressure or temperature. DFT can also misrank two forms, as r²SCAN puts rutile above anatase, and hcp Co above bcc.", "Nd is calculated as trivalent, with its 4f electrons held in the core, so their moment and levels are left out. Its PAW file is pslibrary's, regenerated with an added f projector that was set by agreement with VASP."], "structure": {"cell": {"a": 7.718, "c": 3.818}, "sites": [["Nd", "4g", 0.1763, 0.6763, 0], ["Cu", "4h", 0.383, 0.883, 0.5], ["Cd", "2b", 0, 0, 0.5]], "relaxed_in": "r²SCAN", "starting_structure": "a calculated one from the Materials Project"}, "values": {"filled_shells": {"Nd 5d": {"electrons_per_atom": 2.6, "centre_eV": -1.93, "lower_mark_eV": -4.4, "upper_mark_eV": -0.2}, "Cu 3d": {"electrons_per_atom": 9.7, "centre_eV": -3.34, "lower_mark_eV": -3.9, "upper_mark_eV": -2.9}, "Cd 4d": {"electrons_per_atom": 9.9, "centre_eV": -8.83, "lower_mark_eV": -8.9, "upper_mark_eV": -8.8}}, "states_at_the_fermi_level_per_eV_per_atom": 0.87, "mean_states_per_eV_per_atom_in_ranges_from_the_fermi_level": {"−1.5 to 0 eV": 0.53, "−0.3 to 0 eV": 0.68, "0 to 0.3 eV": 0.89, "0 to 1.5 eV": 0.75}, "shares_at_the_fermi_level_percent": {"Nd 5d": 66, "Cu 3d": 4, "the rest": 30}, "states_at_the_fermi_level_per_eV_per_atom_of_its_element": {"Nd 5d": 1.43, "Cu 3d": 0.086, "Cd 4d": 0.013}}, "ground_state": {"method": "r²SCAN", "program": "our DFT code", "energy_above_hull_meV_per_atom": 12, "magnetic_order_without_4f_moments": "none"}, "notes_on_the_results": {"notes": ["Within 1.5 eV of the Fermi level the density of states, per eV and atom and averaged over about 0.1 eV, is highest (1.23) at +0.65 eV. It stays above half of that from −0.23 to +0.83 eV. Within 1.5 eV of the Fermi level it is lowest (0.28) at the upper end of that range.", "The remaining notes are on the crystal's structure and ground state.", "The crystal lies 12 meV per atom above another structure of this formula, one from the Materials Project in space group Cmmm."]}, "run_times": {"this_property": ["Our DFT code, r²SCAN single point with density of states (10 atoms, 225 k-points, 1,377-point k-mesh for the density of states): 21 s on 16 vCPUs (AMD EPYC)."]}}